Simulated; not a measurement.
{"formula": "Fe4O5", "space_group": "Cmcm", "property": "relaxed structure and ground state", "method": {"name": "LDA", "program": "dft", "in_general": "The crystal is relaxed with density functional theory in a plane-wave PAW code, using LDA, the local density approximation, with spin. DFT starts from a learned potential's guess (PET-MAD or PET-OMat) where that lies near the starting structure, and from the starting structure too where the guess goes far. A few collinear magnetic orders are tried wherever a moment survives, and the relaxation keeps the starting symmetry unless such an order lowers it. All this is at 0 K, for perfectly ordered crystals, without zero-point energy, spin–orbit coupling, a Hubbard U or long-range dispersion forces.", "caveats": ["The ground state's runs didn't search the filling of the open d or f shell, so a state of lower energy, perhaps with a gap, may have been missed.", "Its PAW files were made for PBE, and in tests two programs' LDA formation energies typically differed by 0.01 eV per atom, and by 0.02 in oxides."]}, "structure": {"cell": {"a": 2.66, "b": 9.518, "c": 12.367}, "sites": [["Fe", "4a", 0, 0, 0], ["Fe", "4c", 0, 0.4894, 0.25], ["Fe", "8f", 0, 0.2638, 0.6176], ["O", "4c", 0, 0.8362, 0.25], ["O", "8f", 0, 0.0787, 0.1428], ["O", "8f", 0, 0.3626, 0.0327]], "relaxed_in": "LDA", "starting_structure": "a measured one from the Crystallography Open Database", "before_relaxation": {"space_group": "Cmcm", "cell": {"a": 2.896, "b": 9.822, "c": 12.581}, "sites": [["Fe", "4a", 0, 0, 0], ["Fe", "4c", 0, 0.4925, 0.25], ["Fe", "8f", 0, 0.2657, 0.616], ["O", "4c", 0, 0.8236, 0.25], ["O", "8f", 0, 0.0894, 0.1423], ["O", "8f", 0, 0.354, 0.0374]]}}, "values": {"volume_Å3_per_atom": 8.7, "density_g_per_cm3": 6.43, "formation_energy_eV_per_atom": -1.231, "band_gap_eV": 0.0, "magnetic_order": "antiferromagnetic", "net_spin_moment_μB_per_formula_unit": 0.0, "largest_atomic_spin_moment_μB": 3.07}, "measured": ["Measured at an unlisted temperature: a = 2.896 Å, b = 9.822 Å and c = 12.581 Å (Guignard and Crichton, Mineralogical Magazine 78, 361, 2014; COD 9017651). The relaxed volume is 12.5% smaller. In the measured cell, the relaxed fractional coordinates put every atom within 0.13 Å of its measured place. One Fe atom's 6 nearest O in the measured crystal lie at a mean of 2.20 Å, and in the relaxed one the same atoms lie at a mean of 2.03 Å. Either the calculation or the measurement may be at fault, since published coordinates are often much less sure than the cell."], "notes_on_the_results": {"notes": ["Relaxed Fe₄O₅: space group Cmcm, 18 atoms in the primitive cell, 8.70 Å³ per atom, 6.43 g/cm³", "Neighbours: Fe1 has 6 O (4 at 1.91 and 2 at 1.92 Å) [FeO₆ octahedron, angles 86 to 94°]. Fe2 has 6 O (2 at 1.97 and 4 at 2.06 Å) [FeO₆ trigonal prism]. Fe3 has 6 O (1 at 1.89, 2 at 2.03 and 3 at 2.08 Å) and 2 Fe at 2.66 Å [FeO₆ octahedron, angles 79 to 104°]. O1 has 4 Fe (2 at 1.89 and 2 at 1.97 Å). O2 has 5 Fe (1 at 1.92, 2 at 2.03 and 2 at 2.06 Å). O3 has 5 Fe (2 at 1.91 and 3 at 2.08 Å).", "Formation energy: −1.231 eV per atom, from hcp Fe (space group P6_3/mmc; LDA puts this form 160 meV per atom lower than bcc Fe) and O₂ molecules.", "Magnetism: undecided, since the lowest states are too close to rank with confidence. One has a net moment of 1.0 μB per formula unit, and the results here are for another, which is antiferromagnetic, with no net moment. Spins are parallel out to 2.66 Å, and opposed in all of the Fe2–Fe3 pairs at 2.86 Å and in half of the Fe1–Fe3 pairs at 2.90 Å. The pairs that O bridges at over 140° are Fe–O–Fe at 3.91 Å (146°), all opposed; and Fe–O–Fe at 3.94 Å (162°), half opposed. The moments within atomic spheres, whose radii are about 0.4 of each atom's shortest bond and so grow with it, are Fe1 ±0.93, Fe2 ±3.07, Fe3 ±2.92, O3 ±0.03 μB.", "This is the lowest state found from 63 collinear starts. On the structure relaxed from parallel spins, rougher runs with fewer k-points give the states these energies in meV per Fe, by the share of pairs that are opposed: all of Fe2–Fe3 at 2.77 Å, half of Fe1–Fe3 at 2.87 Å, all of Fe2–Fe3 at 3.90 Å, half of Fe1–Fe3 at 3.97 Å and none of Fe1–Fe1 at 6.15 Å, −103; this order (all of Fe2–Fe3 at 2.77 Å, half of Fe1–Fe3 at 2.87 Å, all of Fe2–Fe3 at 3.90 Å, half of Fe1–Fe3 at 3.97 Å and all of Fe1–Fe1 at 6.15 Å), −103; all of Fe2–Fe3 at 2.77 Å, none of Fe1–Fe3 at 2.87 Å, all of Fe2–Fe3 at 3.90 Å, none of Fe1–Fe3 at 3.97 Å and none of Fe1–Fe1 at 6.15 Å, −102; all of Fe2–Fe3 at 2.77 Å, all of Fe1–Fe3 at 2.87 Å, all of Fe2–Fe3 at 3.90 Å, all of Fe1–Fe3 at 3.97 Å and none of Fe1–Fe1 at 6.15 Å, −71; parallel, 0. With each relaxed and with the full k-points, this state lies 129 meV per Fe below parallel spins. The order that is lowest in the list ends 1.3 meV per Fe above this one. The list leaves out further states, from −100 up.", "This order shifts atoms by up to 0.06 Å, which is averaged out in the structure above. Before that averaging, half of Fe3 has 6 O at 1.89 to 2.14 Å and half has 6 O at 1.90 to 2.08 Å; Fe1 has 6 O (2 at 1.89, 1 at 1.91 and 3 at 1.93 Å).", "Band gap (LDA): none, so it is a metal. The density of states at the Fermi level, averaged over about 0.1 eV, is 0.70 per eV per atom."]}, "run_times": {"this_calculation": ["LDA single point, 26 runs (18 atoms): from 21 s (120 k-points, spin-polarised, light settings) to 99 s (225 k-points, spin-polarised, light settings) on 4 vCPUs (Intel Xeon), summing to 22 min.", "LDA single point, 47 runs (spin-polarised): from 7 s to 53 s (both of those: 18 atoms, 225 k-points, light settings) on 16 vCPUs, summing to 15 min.", "LDA relaxation, 10 runs (18 atoms, spin-polarised): from 8 s (324 k-points, 2 steps) to 63 s (324 k-points, 8 steps) on 16 vCPUs, summing to 4.5 min.", "LDA single point, 2 runs (36 atoms, 80 k-points, spin-polarised, light settings): 41 s to 3.0 min each on 16 vCPUs (AMD EPYC).", "LDA single point with band energies (18 atoms, 576 k-points, bands at 420 k-points, spin-polarised): 56 s on 16 vCPUs (AMD EPYC).", "Together these used 7.9 vCPU-hours."]}}